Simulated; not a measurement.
{"material": "amorphous SiO₂/largely crystalline HfO₂ with an oxide layer of 75% Mo and 25% Ba", "family": "dipole layers between amorphous silica and largely crystalline hafnia", "design": {"dopant": "Mo", "codopant": "Ba", "share": 25}, "added_cations_1e14_per_cm2": {"Ba": 1.81, "Mo": 5.44}, "method": "Learned potentials made this structure. NEP89 quenched the two films, and PET-MAD relaxed them, and then, with every mass set to 25 u, melted the middle of the stack at 5000 K, held it at 3200 K for 4.5 ps, cooled it to 1400 K in 9 ps and then to 100 K, and relaxed it. r²SCAN at 500 eV (PAW, Γ point, dipole correction) then relaxed it for up to 12 steps, towards 0.12 eV/Å. Atoms tagged 0 stayed where the potentials put them, and those tagged 2 moved as one body. The undoped stacks' and crystalline oxides' values were calculated beforehand in the DFT code, with the same PAW files. A threshold shift is the vacuum step of a blank, which is the same stack with a layer of HfO₂, less this stack's.", "check_against_measurements": "This method missed its check: for six elements, differences between mean shifts were 0.32 V off, where 0.25 was allowed and predicting no change gives 0.44. That supports a large change's direction, and not its size. The other quantities are unchecked. No measured shift was compared for Ba. No measured shift was compared for Mo.", "limits": "There is no silicon channel, gate metal or fixed charge, and the layer was put at the interface by hand. The potentials have no explicit long-range electrostatics. PET-MAD's energies favour large dipoles more than r²SCAN's do, so it probably exaggerates differences between layers. The slab's free faces can set its gap. The melt's height is fixed by an assumed volume for each oxide, which the added thickness mostly repeats.", "note": "This is one small glass. Its step scatters from glass to glass by 0.6 to 1.2 V, depending on the layer, so only the mean of many is a prediction. A state's shares are as the DFT code divides it among the atoms, and another division would give other shares.", "zero_of_the_shifts": "The blank only adds HfO₂ to HfO₂, which should shift nothing, yet its vacuum step lies 0.26 ± 0.05 V from that of the stack with no layer, for an unknown cause. So the zero of these shifts is unsure by about that much, and those from the blank were mostly more negative than the measured ones.", "threshold_shift_of_all_cells_V": {"mean": -0.727, "standard_error": 0.089, "cells": 125, "mean_from_the_stack_with_no_layer": -0.458}, "r2SCAN": {"vacuum_step_hafnia_less_silica_eV": 0.369, "slab_gap_eV": 2.927, "highest_filled_state_shares": {"O": 0.95, "Si": 0.0, "Hf": 0.05, "Ba": 0.0, "Mo": 0.0}, "lowest_empty_state_shares": {"O": 0.4, "Si": 0.0, "Hf": 0.02, "Ba": 0.0, "Mo": 0.58}, "threshold_shift_V": -1.764, "largest_force_left_eV_per_angstrom": 0.096, "dopants": {"Ba": {"effective_coordination_number": 6.17, "oxygen_bond_angstrom": 2.725, "share_of_its_oxygens_on_Si": 0.21, "share_of_its_oxygens_on_Hf": 0.29}, "Mo": {"effective_coordination_number": 3.88, "oxygen_bond_angstrom": 1.778, "share_of_its_oxygens_on_Si": 0.09, "share_of_its_oxygens_on_Hf": 0.32}}, "Si_O_Si_bridges": 47, "oxygens_on_one_Si": 2, "O_O_bonds": 0}, "structure_from_the_learned_potentials": {"cell_angstrom": [10.5, 10.5, 31.0], "elements": "O O Si O Si O O O O O Si Si O O O O O O O Si O O Si O O O O O Si O O O O Si O Si O Si O O Si O O O Si O O O Si O Si Si Si Si Si O O O O O O O O O Si Si Si Si O Si O Si O O O Hf O O O O O O O Hf Hf O O O O O Hf Hf O O O O O O Hf Hf O O Hf O Hf O O Hf Hf O Hf Hf O O Hf O Hf O O Hf O O O O O O Hf O Hf O O Hf O O O Hf O Hf Hf O O Hf Hf O O Ba O O O Mo O Mo O O Mo O O Mo Mo Mo O O O O O O O O O O Ba O", "tags": "1110110010000111110001001100101010111010100110110100000000110000011111112122121211122221112122111121111112211221122212222121222211221112112221121111111111111111111111111111", "positions_angstrom": [[2.209, 3.558, 12.192], [10.218, 4.654, 9.745], [1.126, 0.648, 9.403], [2.556, 7.418, 8.931], [1.456, 2.134, 12.166], [7.835, 1.549, 13.201], [2.048, 0.667, 8.104], [3.734, 3.728, 6.171], [1.299, 9.646, 10.028], [0.396, 8.59, 7.887], [4.088, 7.032, 8.581], [5.14, 9.681, 7.052], [4.251, 5.845, 7.494], [2.386, 1.125, 12.99], [6.597, 9.8, 13.032], [8.374, 3.981, 12.55], [0.176, 7.312, 10.084], [0.752, 5.639, 11.93], [7.866, 5.01, 7.782], [4.957, 4.532, 6.855], [5.914, 10.472, 8.254], [8.183, 10.454, 9.622], [1.022, 4.642, 8.745], [4.654, 8.32, 7.791], [8.915, 2.071, 10.863], [6.305, 8.99, 10.429], [7.579, 8.41, 8.082], [7.849, 2.363, 8.521], [8.891, 2.435, 12.406], [9.134, 9.117, 6.01], [10.468, 2.33, 12.842], [1.551, 3.405, 7.833], [7.174, 4.204, 10.159], [1.189, 8.236, 9.235], [5.072, 7.776, 12.332], [10.145, 5.967, 10.748], [4.307, 10.188, 11.803], [7.139, 3.821, 8.601], [3.472, 5.783, 11.979], [9.204, 5.132, 5.639], [2.2, 4.977, 11.46], [6.347, 9.361, 5.976], [3.873, 10.435, 6.379], [2.223, 4.909, 9.828], [5.616, 9.213, 11.872], [7.524, 7.031, 5.895], [6.137, 5.484, 12.063], [1.429, 1.668, 10.618], [2.306, 0.413, 6.521], [5.084, 1.335, 13.615], [7.704, 5.474, 6.233], [7.001, 9.549, 9.077], [0.225, 5.644, 6.026], [2.143, 3.384, 6.291], [7.676, 8.526, 6.457], [5.615, 3.677, 8.072], [6.231, 4.824, 5.827], [2.024, 1.841, 5.787], [4.882, 6.601, 9.927], [10.219, 1.148, 8.781], [0.423, 7.21, 5.57], [0.58, 5.734, 7.62], [1.295, 9.807, 5.855], [1.266, 4.502, 5.462], [0.193, 8.676, 6.295], [4.901, 6.397, 11.547], [7.548, 4.949, 11.521], [8.778, 1.418, 9.42], [8.639, 6.149, 11.282], [6.594, 0.723, 13.842], [3.495, 9.81, 14.354], [3.812, 0.406, 13.185], [9.163, 6.856, 23.704], [2.154, 5.944, 15.745], [7.414, 9.608, 25.477], [5.666, 8.319, 25.097], [3.936, 0.195, 21.971], [2.168, 4.336, 23.514], [7.453, 8.198, 21.563], [3.917, 1.926, 25.536], [5.67, 5.463, 19.97], [5.404, 0.15, 19.882], [6.31, 8.118, 15.932], [9.17, 3.077, 25.102], [0.415, 0.492, 24.003], [5.671, 4.327, 23.517], [0.419, 1.926, 25.53], [9.145, 5.548, 19.956], [3.942, 8.177, 21.693], [9.106, 0.592, 16.851], [9.164, 8.32, 25.096], [9.153, 9.447, 21.342], [3.911, 9.61, 25.471], [7.415, 7.168, 25.524], [2.31, 2.616, 19.908], [0.482, 0.228, 21.779], [3.882, 5.46, 21.846], [7.33, 0.229, 21.775], [7.415, 5.737, 23.997], [7.143, 1.333, 19.905], [2.522, 3.959, 17.516], [0.198, 2.965, 21.091], [5.665, 9.285, 21.404], [2.414, 0.122, 19.923], [2.161, 9.267, 21.417], [3.912, 7.17, 25.523], [3.915, 4.365, 25.469], [2.134, 4.066, 21.353], [0.696, 1.274, 19.884], [0.411, 9.611, 25.468], [3.914, 5.739, 23.997], [7.367, 6.735, 20.112], [7.386, 5.474, 21.866], [7.419, 1.924, 25.538], [3.916, 0.492, 24.009], [0.417, 4.366, 25.465], [3.927, 6.717, 20.216], [5.669, 9.578, 23.519], [2.166, 6.858, 23.699], [5.67, 3.074, 25.104], [2.168, 1.606, 23.715], [8.192, 6.123, 15.196], [5.665, 6.852, 23.707], [0.32, 8.215, 21.607], [2.163, 9.582, 23.513], [9.168, 4.331, 23.514], [2.168, 3.078, 25.1], [5.668, 1.603, 23.722], [3.907, 1.521, 20.444], [5.502, 2.642, 19.881], [9.166, 1.606, 23.718], [7.417, 0.489, 24.01], [0.465, 5.481, 21.834], [0.683, 6.372, 17.999], [2.178, 7.875, 19.927], [2.164, 8.322, 25.093], [3.911, 2.983, 21.832], [5.698, 4.063, 21.369], [0.414, 5.741, 23.992], [7.42, 4.364, 25.472], [9.159, 9.581, 23.517], [9.16, 4.203, 21.429], [0.399, 6.787, 20.12], [0.416, 7.17, 25.519], [6.263, 3.352, 16.038], [4.734, 9.41, 17.573], [3.745, 6.634, 18.029], [3.338, 1.324, 16.998], [7.424, 10.014, 18.584], [1.894, 2.281, 16.752], [0.334, 10.0, 18.603], [7.567, 2.324, 16.358], [7.64, 2.316, 18.162], [0.734, 8.525, 14.354], [7.707, 7.231, 16.434], [9.118, 8.375, 16.785], [9.156, 0.607, 19.944], [1.828, 9.499, 15.245], [2.283, 5.769, 17.456], [9.16, 9.836, 18.011], [0.56, 2.121, 17.944], [8.922, 3.13, 15.635], [2.191, 5.391, 19.859], [2.304, 8.668, 16.679], [5.608, 7.955, 19.783], [1.107, 0.544, 15.708], [6.88, 0.726, 15.431], [1.609, 3.053, 15.217], [7.369, 6.455, 17.98], [7.599, 2.962, 21.172], [10.462, 5.019, 14.557], [9.165, 8.132, 19.662]]}, "structure_after_r2SCAN": {"cell_angstrom": [10.5, 10.5, 31.0], "elements": "O O Si O Si O O O O O Si Si O O O O O O O Si O O Si O O O O O Si O O O O Si O Si O Si O O Si O O O Si O O O Si O Si Si Si Si Si O O O O O O O O O Si Si Si Si O Si O Si O O O Hf O O O O O O O Hf Hf O O O O O Hf Hf O O O O O O Hf Hf O O Hf O Hf O O Hf Hf O Hf Hf O O Hf O Hf O O Hf O O O O O O Hf O Hf O O Hf O O O Hf O Hf Hf O O Hf Hf O O Ba O O O Mo O Mo O O Mo O O Mo Mo Mo O O O O O O O O O O Ba O", "tags": "1110110010000111110001001100101010111010100110110100000000110000011111112122121211122221112122111121111112211221122212222121222211221112112221121111111111111111111111111111", "positions_angstrom": [[2.246, 3.549, 12.192], [10.218, 4.65, 9.738], [1.133, 0.651, 9.413], [2.556, 7.418, 8.931], [1.506, 2.117, 12.179], [7.884, 1.526, 13.212], [2.048, 0.667, 8.104], [3.734, 3.728, 6.171], [1.297, 9.646, 10.025], [0.396, 8.59, 7.887], [4.088, 7.032, 8.581], [5.14, 9.681, 7.052], [4.251, 5.845, 7.494], [2.461, 1.123, 12.984], [6.664, 9.768, 12.996], [8.39, 3.96, 12.541], [0.193, 7.297, 10.086], [0.754, 5.608, 11.934], [7.866, 5.01, 7.782], [4.957, 4.532, 6.855], [5.914, 10.472, 8.254], [8.186, 10.459, 9.604], [1.022, 4.642, 8.745], [4.654, 8.32, 7.791], [8.935, 2.057, 10.869], [6.314, 8.971, 10.413], [7.579, 8.41, 8.082], [7.849, 2.363, 8.521], [8.925, 2.42, 12.416], [9.134, 9.117, 6.01], [10.51, 2.321, 12.84], [1.551, 3.405, 7.833], [7.185, 4.206, 10.154], [1.189, 8.236, 9.235], [5.085, 7.771, 12.318], [10.151, 5.956, 10.759], [4.361, 10.202, 11.801], [7.139, 3.821, 8.601], [3.47, 5.792, 11.97], [9.204, 5.132, 5.639], [2.205, 4.969, 11.463], [6.347, 9.361, 5.976], [3.873, 10.435, 6.379], [2.223, 4.9, 9.827], [5.647, 9.204, 11.868], [7.524, 7.031, 5.895], [6.14, 5.466, 12.055], [1.454, 1.662, 10.624], [2.306, 0.413, 6.521], [5.163, 1.288, 13.66], [7.704, 5.474, 6.233], [7.001, 9.549, 9.077], [0.225, 5.644, 6.026], [2.143, 3.384, 6.291], [7.676, 8.526, 6.457], [5.615, 3.677, 8.072], [6.231, 4.824, 5.827], [2.024, 1.841, 5.787], [4.885, 6.591, 9.92], [10.229, 1.154, 8.783], [0.423, 7.21, 5.57], [0.58, 5.734, 7.62], [1.295, 9.807, 5.855], [1.266, 4.502, 5.462], [0.193, 8.676, 6.295], [4.908, 6.388, 11.546], [7.56, 4.937, 11.528], [8.785, 1.422, 9.425], [8.641, 6.14, 11.273], [6.672, 0.658, 13.865], [3.577, 9.75, 14.333], [3.876, 0.385, 13.211], [9.255, 6.592, 23.807], [2.324, 5.696, 15.878], [7.506, 9.345, 25.58], [5.758, 8.056, 25.2], [4.035, -0.056, 22.069], [2.26, 4.072, 23.617], [7.557, 7.951, 21.663], [4.009, 1.662, 25.639], [5.769, 5.225, 20.081], [5.491, -0.089, 19.98], [6.471, 7.87, 15.954], [9.262, 2.814, 25.205], [0.507, 0.228, 24.106], [5.763, 4.064, 23.62], [0.511, 1.662, 25.634], [9.243, 5.319, 20.054], [4.037, 7.931, 21.8], [9.198, 0.331, 16.946], [9.256, 8.057, 25.199], [9.246, 9.2, 21.45], [4.003, 9.347, 25.575], [7.507, 6.905, 25.627], [2.401, 2.381, 20.015], [0.567, -0.023, 21.868], [3.969, 5.204, 21.943], [7.427, -0.013, 21.854], [7.507, 5.473, 24.1], [7.234, 1.086, 19.984], [2.652, 3.716, 17.638], [0.278, 2.717, 21.178], [5.758, 9.05, 21.512], [2.51, -0.115, 20.039], [2.254, 9.022, 21.525], [4.004, 6.907, 25.626], [4.007, 4.102, 25.572], [2.231, 3.827, 21.453], [0.798, 1.031, 19.986], [0.503, 9.348, 25.571], [4.006, 5.476, 24.1], [7.464, 6.493, 20.219], [7.485, 5.219, 21.965], [7.511, 1.66, 25.641], [4.008, 0.228, 24.112], [0.509, 4.103, 25.568], [4.028, 6.479, 20.339], [5.761, 9.315, 23.622], [2.258, 6.595, 23.802], [5.762, 2.811, 25.207], [2.26, 1.343, 23.818], [8.38, 5.836, 15.338], [5.757, 6.589, 23.81], [0.402, 7.961, 21.702], [2.255, 9.318, 23.617], [9.26, 4.068, 23.617], [2.26, 2.814, 25.203], [5.76, 1.34, 23.825], [4.003, 1.286, 20.554], [5.604, 2.402, 19.98], [9.258, 1.343, 23.821], [7.509, 0.226, 24.114], [0.567, 5.229, 21.926], [0.798, 6.13, 18.093], [2.269, 7.635, 20.041], [2.256, 8.059, 25.196], [4.011, 2.736, 21.935], [5.803, 3.814, 21.469], [0.506, 5.478, 24.095], [7.512, 4.101, 25.575], [9.251, 9.318, 23.62], [9.258, 3.962, 21.532], [0.493, 6.543, 20.22], [0.508, 6.907, 25.622], [6.51, 3.16, 16.031], [4.929, 9.137, 17.7], [3.872, 6.406, 18.154], [3.46, 1.082, 17.133], [7.513, 9.803, 18.67], [2.034, 2.058, 16.866], [0.455, 9.78, 18.688], [7.767, 2.099, 16.422], [7.746, 2.08, 18.224], [0.913, 8.295, 14.429], [7.844, 6.985, 16.526], [9.234, 8.127, 16.891], [9.256, 0.327, 20.006], [1.988, 9.301, 15.308], [2.414, 5.534, 17.594], [9.268, 9.6, 18.138], [0.686, 1.878, 18.03], [9.164, 2.873, 15.741], [2.298, 5.15, 19.945], [2.537, 8.465, 16.715], [5.707, 7.722, 19.898], [1.233, 0.317, 15.791], [7.027, 0.555, 15.428], [1.76, 2.822, 15.32], [7.441, 6.261, 18.082], [7.712, 2.718, 21.238], [10.65, 4.829, 14.688], [9.261, 7.92, 19.738]]}, "run_times": ["melt and quench of 2 cells with the learned potential PET-MAD, 64 runs (172 atoms): 2,215 to 5,011 s each on 4 vCPUs (AMD EPYC, Intel Xeon).", "r²SCAN relaxation, 128 runs (172 atoms): 112 to 2,247 s each on 16 vCPUs (AMD EPYC, Intel Xeon).", "HSE06 single point, 4 runs (172 atoms): 556 to 752 s each on 16 vCPUs (AMD EPYC, Intel Xeon)."]}